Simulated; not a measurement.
{"title": "the first reaction of F₂ near the Si–Si back bond of (*Si)₂(*SiH)SiH, on Si(100)-(2×1), with one H on each dimer atom (strained by -2%)", "sort": "an etchant's first reaction at a bond", "process": "chemical etching, by neutral molecules or atoms in a vacuum, with no ions, light or solvent", "equation": "the surface + F₂(g) → F (on a further Si45 and a further Si54) + F (on its neighbour Si48), with the surface's Si45–Si54 parted", "notation": "A star marks an atom that is bound to the rest of the solid, a dot a dangling bond, and (g) one molecule or atom in the gas.", "surface": "Si(100)-(2×1), with one H on each dimer atom. The slab was compressed by 2% along both directions of its plane, and its held atoms kept their heights.", "molecules": ["F₂, fluorine"], "method": {"slab": "The slab was cut from the bulk crystal, with 7 atomic layers and an H-capped back. The lowest 2 layers and their H are held. For this record DFT relaxed all but the 32 held atoms of the slab's 80 (Si₅₆H₂₄), in a periodic cell of 10.65 by 10.65 Å at 90° (1.14 nm²) that is 25 Å high. The cell's sides and the held atoms' places were set beforehand, with our DFT code, another plane-wave PAW code.", "dft": "Plane-wave PAW DFT in VASP 6.6.1, with a cutoff of 500 eV, a 2×2 mesh of k-points shifted from Γ by 0.5 and 0.5 of a step, Gaussian smearing of 0.01 eV and a dipole correction. Each gas is one molecule in a box, at the same cutoff. The PAW datasets are VASP's F_GW_new, H_GW and Si, whose projectors are applied in real space on slabs. Structures were converged on r²SCAN+rVV10's own forces, to 0.03 eV/Å unless a doubt says otherwise, by our optimiser, in which a learned potential only chooses the next point. Each energy is then a single point from a fresh start, with its total moment held at a whole number. Where a closed shell on a slab had orbitals that polarise easily, or a narrow gap, a start with opposed moments was tried too, and a triplet if that won, if the gap was narrow or, in r²SCAN+rVV10, if one atom had filled and empty levels close together. A molecule with a small gap was tried at other total moments. Other methods began from r²SCAN+rVV10's moments, and on a slab kept an open shell's total. The lowest state is given, and that search can miss a lower one. The values in HSE06-D3(BJ), rev-vdW-DF2 and RPBE are such single points on r²SCAN+rVV10's structures, and not those methods' own minima or saddles. RPBE has no dispersion term, so can put a state that dispersion binds, as it does a large adsorbed molecule, far too high. Short launches in RPBE start each run, seed its spins, and print the charges of r²SCAN+rVV10's orbitals, which they then hold still. Their energies and forces, of which VASP can warn, aren't used. HSE06's exact exchange is on VASP's coarser grid (PRECFOCK = Fast), which by an estimate puts about 1% of such cases off by 0.02 to 0.05 eV, or over 10% of a small value.", "search": "Paths were searched with the potential PET-MAD (PET-MAD-S 1.6, learned from r²SCAN without spin), with D3(BJ) added. From 5 choices of reacting atoms it relaxed 80 poses with the bonds half made, tried to climb from 16 of them to saddles, and drove the bonds from 10 other starts, and found 10 paths, repeats included. The choices were of these sorts: end on; side on. One of the lowest paths was then tried in DFT. A lower path, or another reaction altogether, may exist. Any barrier between the gas and the path's start wasn't searched for in DFT. Beside those counts, a second search from 40 new starts, with another learned potential, offered DFT no further path. Paths that begin after some other reaction were refused.", "zero_point_terms": "They are harmonic, from the vibrations of 12 atoms at and around the reacting bonds, with all the others held. DFT's are from central differences of 0.03 Å, which soften the turning of an X–H, so that a free H₂'s or HF's reads up to about 200i cm⁻¹. "}, "known_errors": ["Where 17 saddles from the same search were set against experiments, mostly for small molecules on silicon and metals, r²SCAN+rVV10's energy from the gas was off by 0.38 eV on average (70% of their mean size), and too low in 16. Against seven measured activation energies of eliminations from silanes, halodisilanes and germanes in the gas, r²SCAN+rVV10 with zero-point terms was off by 0.18 eV on average (8%), and missed our mark on the changes between like reactions (0.28 eV off, or about 100% of their mean size). On those molecules ωB97M-V (7%) and CCSD(T) (5%) met our marks. The highest step of one atom's removal didn't predict the measured activation energies of eight whole etches of Si and SiO₂, and missed our mark. Three of those, all by halogens or their atoms, had a stage for which no path to a stable product was found, and the other five were off by 0.8 eV on average (about 80%). These checks, and any counts of repeated searches, are from calculations in our DFT code, another code. The quickest 26 of 28 steps that were searched afresh in both codes had the same sort of outcome, though in one a search found only a part of the path. Their r²SCAN+rVV10 barriers and other energies differed by a mean 0.018 eV (under 2%), and by at most 0.05 eV but for two reaction energies (0.13 and 0.28 eV), whose searches probably found different products. The other 2 weren't compared.", "In a random 44 steps with a whole barrier, a harder search from another seed moved that by a mean 0.04 eV (3%), and lowered no highest saddle by over 0.05 eV, but in two it found only a barrier 0.3 or 0.5 eV (5 or 48%) higher. Of eight with a partial or stray path, it lowered one by 1.05 eV (75% of those barriers' mean). Of 11 with no barrier, it gave a saddle in one. ", "Energies are electronic ones, extrapolated to no smearing, with no zero-point, thermal or entropy terms and no spin–orbit coupling. They hold for this slab and coverage, and the slab's size wasn't varied for this case.", "Only this bond was searched, so the etchant may react more easily at another. "], "doubts": ["This is the flat monohydride, whereas a wafer that was last cleaned in HF is rougher and richer in H.", "Some of these results are doubtful; see the notes after them."], "reacting_bonds": {"mechanism_searched": "A search for the cleavage of just this bond found no path from the whole etchant and surface. So this one asked only for one F–F bond's parting beside it, and the equation tells what followed.", "how_the_search_began": "side on", "bonds_to_break": ["F81–F82"], "pairs_that_the_search_drew_together": ["Si49–F81", "Si48–F82"], "bonds_free_to_break_or_stay": ["Si49–Si48"]}, "outcome": "No barrier was found along this path. DFT followed it downhill to the reacted state. It starts 0.10 eV below the reactants apart, with the gas's nearest atom 2.9 Å from one of the surface's.", "values": [{"quantity": "barrier from the path's start to its end", "definition": "No saddle was found, in r²SCAN+rVV10. The other methods didn't test that.", "eV": {"r²SCAN+rVV10": 0.0}}, {"quantity": "reaction energy", "definition": "The energy of the path's end less that of the reactants apart. It's negative where the step releases energy. The product is the minimum in which this path ends, and may not be the lowest.", "eV": {"r²SCAN+rVV10": -5.46, "HSE06-D3(BJ)": -5.19, "rev-vdW-DF2": -5.26, "RPBE": -4.54}, "agreement": "The slab's 3 methods with dispersion agree on the sign, and span 0.27 eV, or 5% of r²SCAN+rVV10's value. RPBE, without dispersion, has the same sign as r²SCAN+rVV10.", "zero_point_term_to_add_eV": {"r²SCAN+rVV10": 0.04}}], "states": {"about": "All of these are r²SCAN+rVV10's, unless a key names another method. An atom's number is its place in the cell, and a bonded neighbour is any atom within about 1.3 times the sum of the covalent radii, which at a saddle can be a mere contact. Energies count from the surface before the step, with any arriving gas far away. Stiff vibrations are the harmonic ones above 1300 cm⁻¹, of the atoms around the reacting bonds alone. A slab's gap and edges are those of the whole thin slab at its k-points, surface states and underside included, so they aren't the material's own. Those points omit Γ, so they can overstate even the slab's gap, and serve only to compare states. Where a molecule has no bound empty level, its LUMO is a state of its box. The dipole is the whole cell's, and is positive where its positive end is on top. Bader's charges are left out where their basins were doubtful, and on a slab with covalent bonds between like atoms, where their signs can mislead. Hirshfeld's are on another scale, and are usually several times smaller. ", "in_order": [{"state": "the surface before the step", "is": "a minimum", "lengths_Å": {"Si49–Si48": 2.33}, "stiff_vibrations_per_cm": [2156, 2158, 2164], "bonded_neighbours_Å": {"Si48": "Si36 2.33, Si49 2.33, Si56 2.33, Si33 2.35", "Si49": "H73 1.49, Si48 2.33, Si41 2.33, Si52 2.40"}, "hirshfeld_charges_e": {"Si48": -0.01, "Si49": 0.07}, "gap_eV": {"r²SCAN+rVV10": 1.65, "HSE06-D3(BJ)": 2.11}, "band_edges_from_the_vacuum_eV": {"r²SCAN+rVV10": {"highest_filled": -5.05, "lowest_empty": -3.39}, "HSE06-D3(BJ)": {"highest_filled": -5.29, "lowest_empty": -3.18}}, "dipole_e_Å": 0.04}, {"state": "the arriving gas", "is": "a molecule of F₂", "lengths_Å": {"F81–F82": 1.4}, "bonded_neighbours_Å": {"F81": "F82 1.40", "F82": "F81 1.40"}, "hirshfeld_charges_e": {"F81": 0.0, "F82": 0.0}, "homo_lumo_gap_eV": {"r²SCAN+rVV10": 4.66, "HSE06-D3(BJ)": 7.13}}, {"state": "the path's start", "is": "no minimum, but the point from which DFT's free relaxation began, as the potential's search placed it", "energy_eV": -0.1, "lengths_Å": {"F81–F82": 1.46, "Si49–F81": 4.26, "Si48–F82": 5.48, "Si49–Si48": 2.34}}, {"state": "the path's end", "is": "a minimum", "energy_eV": -5.46, "lengths_Å": {"F81–F82": 2.58, "Si49–F81": 4.7, "Si48–F82": 1.71, "Si49–Si48": 2.33}, "stiff_vibrations_per_cm": [2143, 2147, 2159], "bonded_neighbours_Å": {"Si48": "F82 1.71, Si56 2.33, Si49 2.33, Si33 2.37, Si36 2.61", "Si49": "H73 1.49, Si48 2.33, Si41 2.34, Si52 2.38", "F81": "Si54 1.73, Si45 1.84", "F82": "Si48 1.71"}, "hirshfeld_charges_e": {"Si48": 0.07, "Si49": 0.07, "F81": -0.06, "F82": -0.23}, "gap_eV": {"r²SCAN+rVV10": 1.22, "HSE06-D3(BJ)": 1.64}, "dipole_e_Å": 0.02, "other_bonds_since_the_reactants": "Si45–F81 and Si54–F81 formed, and Si45–Si54 parted"}]}, "structures": {"about": "Positions in Å of the reacting groups and the atoms that hold them, with the vacuum along +z. The minima and saddles are r²SCAN+rVV10's. The slab is periodic in its plane, so two bonded atoms may be printed a cell apart.", "the path's start": "Si33 0.00 5.33 12.54; Si36 2.66 2.66 12.30; Si41 4.07 6.59 13.80; Si45 -1.40 6.73 13.80; Si48 1.40 3.93 13.81; Si49 3.15 4.85 15.06; Si52 4.84 3.15 15.05; Si54 -0.48 8.47 15.06; Si56 0.49 2.18 15.06; H73 2.75 5.25 16.44; F81 0.54 5.93 18.26; F82 1.32 5.08 19.16", "the path's end": "Si33 0.04 5.25 12.51; Si36 2.52 2.83 12.46; Si41 4.06 6.55 13.80; Si45 -1.58 6.49 13.63; Si48 1.18 4.13 14.28; Si49 3.23 4.83 15.14; Si52 4.84 3.09 15.05; Si54 -0.32 8.98 15.30; Si56 0.49 2.08 15.14; H73 3.09 5.33 16.55; F81 -0.75 7.32 15.05; F82 0.24 4.97 15.44"}, "notes_on_the_results": {"doubts": ["By the path's end, Si45–Si54 parted too. The search didn't ask for that, and the energies include it."]}, "run_times": ["r²SCAN+rVV10 relaxation in VASP, with the learned potential PET-MAD choosing the steps (80 atoms): 462 s on 16 vCPUs (AMD EPYC).", "r²SCAN+rVV10 single point in VASP, after a rough start in RPBE, 7 runs (80 to 82 atoms): 178 to 10,041 s each on 32 vCPUs (AMD EPYC, Intel Xeon).", "search for the step's paths with the learned potential PET-MAD and D3(BJ), 2 runs (82 atoms): 551 to 5,590 s each on 16 vCPUs (AMD EPYC).", "starts for a second search with the learned potential PET-MAD and D3(BJ), 2 runs (82 atoms): 262 to 324 s each on 8 vCPUs (AMD EPYC).", "searches for saddles and their ends with a learned potential, and not DFT, 2 runs (82 atoms): 132 to 299 s each on one shared H100.", "search for the lowest product with the learned potential PET-MAD and D3(BJ) (82 atoms): 171 s on 16 vCPUs (AMD EPYC).", "r²SCAN+rVV10 relaxation in VASP, with the learned potential PET-MAD choosing the steps, 4 runs (80 to 82 atoms): 249 to 990 s each on 32 vCPUs (AMD EPYC).", "r²SCAN+rVV10 relaxation of a molecule in VASP, with the learned potential PET-MAD choosing the steps (2 atoms): 123 s on 8 vCPUs (AMD EPYC).", "r²SCAN+rVV10 single point of a molecule in VASP, after a rough start in RPBE (2 atoms): 95 s on 8 vCPUs (AMD EPYC).", "rev-vdW-DF2 single point of a molecule in VASP, after a rough start in RPBE (2 atoms): 82 s on 8 vCPUs (AMD EPYC).", "RPBE single point of a molecule in VASP, after a rough start in RPBE (2 atoms): 48 s on 8 vCPUs (AMD EPYC).", "HSE06-D3(BJ) single point of a molecule in VASP, after a rough start in RPBE (2 atoms): 30 s on 8 vCPUs (AMD EPYC).", "rev-vdW-DF2 single point in VASP, after a rough start in RPBE, 4 runs (80 to 82 atoms): 164 to 197 s each on 16 vCPUs (AMD EPYC, Intel Xeon).", "RPBE single point in VASP, after a rough start in RPBE, 4 runs (80 to 82 atoms): 114 to 186 s each on 16 vCPUs (AMD EPYC, Intel Xeon).", "HSE06-D3(BJ) single point in VASP, after a rough start in RPBE, 4 runs (80 to 82 atoms): 550 to 1,339 s each on 32 vCPUs (AMD EPYC).", "r²SCAN+rVV10 force constants by finite differences in VASP, 4 runs (80 to 82 atoms): 2,397 to 3,569 s each on 32 vCPUs (AMD EPYC, Intel Xeon).", "r²SCAN+rVV10 force constants by finite differences in VASP (2 atoms): 323 s on 8 vCPUs (AMD EPYC).", "r²SCAN+rVV10 search for saddles and their ends in VASP, with the learned potential PET-MAD choosing the steps (82 atoms): 8,759 s on 32 vCPUs (AMD EPYC).", "search for open lines to the bond with the learned potential PET-MAD and D3(BJ) (82 atoms): 443 s on 16 vCPUs (AMD EPYC).", "search for an intact product with the learned potential PET-MAD and D3(BJ) (82 atoms): 303 s on 16 vCPUs (AMD EPYC)."]}